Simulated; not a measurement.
{"material": "LaPdP", "space_group": "P6_3/mmc (194)", "method": "Plane-wave PAW DFT in our DFT code, on a perfect, fully ordered crystal, which may really be disordered, or stable only at another pressure or temperature. The main method, r²SCAN, relaxed it at 0 K within its space group, and searched its primitive cell for a lower electronic or magnetic state. Its Fermi surface is in r²SCAN, PBEsol, LAK (the meta-GGA of Lebeda, Aschebrock and Kümmel), HSE06 and r²SCAN with spin–orbit coupling, all from that structure and any moments, with no further search. Spin–orbit coupling is left out unless it's named. The interpolated bands were cut into sheets at a row of energies, for a thermal mean at 295 K, and Chambers's formula was summed over the electrons' semiclassical orbits on them, without magnetic breakdown. Except in any section on phonons, the scattering isn't calculated. Every state is assumed to have either the same mean free path λ or the same relaxation time, whose size then cancels from the weak-field Hall coefficient.", "definitions": "The Hall tensor R is that of E = (R B) × J, and is negative for electrons. Its mean is a third of its trace. The Hall density is 1/|eR|, from that mean, and counts the carriers only for a single round pocket. ρλ is the resistivity times an equal path, and its mean is that of the mean conductivity. The Hall mobility is the size of the mean R over the mean resistivity, so in an anisotropic metal it mixes directions. It's left out where the anisotropy is extreme, or puts it above the mobility for every choice of axes. The ballistic conductance is per area of the named plane. x lies along a, y in the plane of a and b, and z at right angles to both.", "tests": "Our tests, as shares of a Hall tensor's largest component (or of 0.5e-10 m³/C, if that is more), for assumed scattering: in the main method, finer meshes and sheets moved about 4,000 metals' tensors at 0 K by a median 0.3%, about one in 100 by over 10%, and the worst by 56%. Our own sum over the triangles stands in for the orbits where the usual sheets failed, where ρλ differs over tenfold between directions, or where the tensors at 0 and 295 K lie very far apart. In PBEsol, VASP with BoltzTraP2 repeated 131 cells of up to 8 atoms within a median 2.5% for equal paths and 5% for equal times, though a tenth were over about 20% off, and the worst 73%. The finer settings moved the mean transverse magnetoresistance at 100 T nm by a median 0.3% of itself and up to 20%, where it's over 0.001%. HSE06's k-mesh is twice as coarse as the others', and neither it nor the phonons' meshes were tested.", "lab_check": "Our Hall coefficients missed their lab check, which was fixed beforehand for equal paths. In 15 nonmagnetic compounds at room temperature, two of them silicides and none an aluminide, the main method's differed from the measured ones by a median 59%, with one sign wrong, and 5 of 14 elements' signs were wrong too. For equal times the compounds' differed by 57%, with no sign wrong. With the phonons' own scattering they differed by 39%, with no sign wrong, in the 14 that gave a value. Most of the measurements are of films or were read off figures, and three doubtful ones were left out. Other studies of three of our worst misses, which we looked for only afterwards, differ from those used by up to tenfold and lie nearer to ours, so these figures may overstate our errors up to twofold.", "series": ["Crystals in P6_3/mmc with 2 La, 2 Pd and 2 X in the primitive cell: Hall coefficients"], "doubts": ["Some of these results are doubtful; see the notes after them."], "with_the_phonons'_scattering": "Its phonons weren't calculated, so its stability is unchecked too.", "Hall_coefficient_at_295_K_for_assumed_scattering_1e-10_m3_C": {"r²SCAN": {"equal_mean_free_paths": {"field along a": -14.7, "field along c": -1.55, "mean": -10.3}, "equal_relaxation_times": {"field along a": 32.0, "field along c": 42.2, "mean": 35.4}}, "PBEsol": {"equal_mean_free_paths": {"field along a": -11.0, "field along c": -2.16, "mean": -8.04}, "equal_relaxation_times": {"field along a": 26.2, "field along c": 29.5, "mean": 27.3}}, "LAK": {"equal_mean_free_paths": {"field along a": -17.2, "field along c": -3.13, "mean": -12.5}, "equal_relaxation_times": {"field along a": 47.6, "field along c": 56.9, "mean": 50.7}}, "HSE06": {"equal_mean_free_paths": {"field along a": -16.7, "field along c": -6.71, "mean": -13.4}, "equal_relaxation_times": {"field along a": 65.0, "field along c": 70.7, "mean": 66.9}}, "r²SCAN with spin–orbit coupling": {"equal_mean_free_paths": {"field along a": -14.5, "field along c": -1.94, "mean": -10.3}, "equal_relaxation_times": {"field along a": 31.1, "field along c": 39.9, "mean": 34.0}}}, "its_mean_for_equal_paths": {"sign": "All 5 methods with a value have it negative, though they share that assumption.", "range_across_methods_1e-10_m3_C": 5.36, "as_percent_of_their_mean_size": 49.0, "equal_times_give_the_opposite_sign_in": ["r²SCAN", "PBEsol", "LAK", "HSE06", "r²SCAN with spin–orbit coupling"]}, "by_band_in_r²SCAN_for_equal_paths": {"about": "The bands near the Fermi level, upwards in energy, but for those with next to no part. Two that a screw axis sticks together on a face of the zone count as one.", "bands": [{"percent_of_the_conductivity": 0.0, "part_of_the_mean_Hall_coefficient_1e-10_m3_C": 0.022}, {"percent_of_the_conductivity": 47.1, "part_of_the_mean_Hall_coefficient_1e-10_m3_C": 26.8}, {"percent_of_the_conductivity": 52.9, "part_of_the_mean_Hall_coefficient_1e-10_m3_C": -37.1}]}, "magnetoresistance": {"about": "The rise of the resistivity in a field, in % and to no finer than 0.001, for equal paths. It depends only on the field times the path. A mean is over fields and currents along x, y and z. These values have no lab check.", "transverse_mean": {"r²SCAN": {"100 T nm": 0.96, "1000 T nm": 74.0}, "PBEsol": {"100 T nm": 0.92, "1000 T nm": 65.0}, "LAK": {"100 T nm": 1.1, "1000 T nm": 86.0}, "HSE06": {"100 T nm": 1.2, "1000 T nm": 92.0}, "r²SCAN with spin–orbit coupling": {"100 T nm": 0.96, "1000 T nm": 74.0}}, "longitudinal_mean": {"r²SCAN": {"100 T nm": 0.027, "1000 T nm": 0.89}, "PBEsol": {"100 T nm": 0.031, "1000 T nm": 0.94}, "LAK": {"100 T nm": 0.03, "1000 T nm": 0.88}, "HSE06": {"100 T nm": 0.031, "1000 T nm": 0.91}, "r²SCAN with spin–orbit coupling": {"100 T nm": 0.027, "1000 T nm": 0.88}}, "in_r²SCAN_at_100_T_nm": {"field along x": {"current along x": 0.028, "current along y": 0.55, "current along z": 0.83}, "field along y": {"current along x": 0.55, "current along y": 0.028, "current along z": 0.84}, "field along z": {"current along x": 1.5, "current along y": 1.5, "current along z": 0.026}}}, "Fermi_surface": {"r²SCAN": {"rho_lambda_1e-16_ohm_m2": {"along a": 53.5, "along c": 157.0, "mean": 68.6}, "mean_speed_1e5_m_s": 4.47, "ballistic_conductance_1e15_S_m2": {"(0001)": 0.06, "(10-10)": 0.127, "(11-20)": 0.126, "(10-11)": 0.119}}, "PBEsol": {"rho_lambda_1e-16_ohm_m2": {"along a": 44.4, "along c": 130.0, "mean": 56.9}, "mean_speed_1e5_m_s": 4.22, "ballistic_conductance_1e15_S_m2": {"(0001)": 0.0697, "(10-10)": 0.153, "(11-20)": 0.151, "(10-11)": 0.144}}, "LAK": {"rho_lambda_1e-16_ohm_m2": {"along a": 63.8, "along c": 189.0, "mean": 81.9}, "mean_speed_1e5_m_s": 4.37, "ballistic_conductance_1e15_S_m2": {"(0001)": 0.0511, "(10-10)": 0.107, "(11-20)": 0.106, "(10-11)": 0.0999}}, "HSE06": {"rho_lambda_1e-16_ohm_m2": {"along a": 68.0, "along c": 202.0, "mean": 87.3}, "mean_speed_1e5_m_s": 5.11, "ballistic_conductance_1e15_S_m2": {"(0001)": 0.0475, "(10-10)": 0.1, "(11-20)": 0.0993, "(10-11)": 0.0938}}, "r²SCAN with spin–orbit coupling": {"rho_lambda_1e-16_ohm_m2": {"along a": 53.2, "along c": 156.0, "mean": 68.2}, "mean_speed_1e5_m_s": 4.44, "ballistic_conductance_1e15_S_m2": {"(0001)": 0.0604, "(10-10)": 0.128, "(11-20)": 0.127, "(10-11)": 0.12}}}, "at_0_K": {"Hall_coefficient_1e-10_m3_C": {"r²SCAN": {"equal_mean_free_paths": {"field along a": -15.6, "field along c": -2.26, "mean": -11.2}, "equal_relaxation_times": {"field along a": 30.6, "field along c": 41.6, "mean": 34.2}}, "PBEsol": {"equal_mean_free_paths": {"field along a": -11.6, "field along c": -2.82, "mean": -8.69}, "equal_relaxation_times": {"field along a": 25.2, "field along c": 28.7, "mean": 26.3}}, "LAK": {"equal_mean_free_paths": {"field along a": -18.7, "field along c": -4.41, "mean": -14.0}, "equal_relaxation_times": {"field along a": 45.3, "field along c": 56.0, "mean": 48.9}}, "HSE06": {"equal_mean_free_paths": {"field along a": -18.2, "field along c": -8.13, "mean": -14.8}, "equal_relaxation_times": {"field along a": 63.6, "field along c": 70.1, "mean": 65.8}}, "r²SCAN with spin–orbit coupling": {"equal_mean_free_paths": {"field along a": -15.3, "field along c": -2.65, "mean": -11.1}, "equal_relaxation_times": {"field along a": 29.7, "field along c": 39.3, "mean": 32.9}}}, "largest_change_of_a_component_with_finer_meshes_and_sheets_in_r²SCAN": {"equal_mean_free_paths": {"1e-10_m3_C": 0.025, "percent_of_the_largest_component": 0.2}, "equal_relaxation_times": {"1e-10_m3_C": 0.094, "percent_of_the_largest_component": 0.2}}}, "copper_calculated_likewise": {"Hall_coefficient_at_295_K_1e-10_m3_C": {"with_the_phonons'_scattering": {"r²SCAN": -0.399, "PBEsol": -0.389, "RPBE": -0.477}, "equal_mean_free_paths": {"r²SCAN": -0.357, "PBEsol": -0.358, "LAK": -0.35, "HSE06": -0.375}, "equal_relaxation_times": {"r²SCAN": -0.452, "PBEsol": -0.453, "LAK": -0.444, "HSE06": -0.472}}, "transverse_magnetoresistance_at_100_T_nm_percent": {"r²SCAN": 0.027, "PBEsol": 0.027, "LAK": 0.027, "HSE06": 0.028}}, "structure_in_r²SCAN": {"conventional_cell": {"lengths_A": [4.2756, 4.2756, 8.0105], "angles_deg": [90.0, 90.0, 120.0]}, "primitive_vectors_A": [[4.2756, 0.0, 0.0], [-2.1378, 3.7027, 0.0], [0.0, 0.0, 8.0105]], "fractional_sites": [["La", 0.0, 0.0, 0.0], ["La", 0.0, 0.0, 0.5], ["Pd", 0.3333, 0.6667, 0.25], ["Pd", 0.6667, 0.3333, 0.75], ["P", 0.3333, 0.6667, 0.75], ["P", 0.6667, 0.3333, 0.25]]}, "notes_on_the_results": {"doubts": ["The mean Hall coefficient's sign depends on the scattering: r²SCAN's for equal paths is the opposite of that for equal times, and so may be wrong.", "In r²SCAN its bands' parts of the mean Hall coefficient for equal paths nearly cancel, so unequal scattering could change even its sign.", "In r²SCAN its ρλ differs 2.9-fold between directions, so a polycrystal's Hall coefficient can lie far from this mean."]}, "run_times": ["r²SCAN relaxation of the crystal, with a search for lower electronic states, in our DFT code (6 atoms): 41 s on 32 vCPUs (AMD EPYC).", "r²SCAN Fermi sheets at 295 K, with their orbits in a magnetic field, in our DFT code (6 atoms): 106 s on 16 vCPUs (Intel Xeon).", "r²SCAN Fermi sheets at 0 K, with their orbits in a magnetic field, in our DFT code, 2 runs (6 atoms): 10 to 23 s each on 16 vCPUs (AMD EPYC, Intel Xeon).", "PBEsol Fermi sheets at 295 K, with their orbits in a magnetic field, in our DFT code (6 atoms): 61 s on 16 vCPUs (AMD EPYC).", "PBEsol Fermi sheets at 0 K, with their orbits in a magnetic field, in our DFT code (6 atoms): 9 s on 16 vCPUs (Intel Xeon).", "LAK Fermi sheets at 295 K, with their orbits in a magnetic field, in our DFT code (6 atoms): 27 s on 16 vCPUs (Intel Xeon).", "LAK Fermi sheets at 0 K, with their orbits in a magnetic field, in our DFT code (6 atoms): 13 s on 16 vCPUs (AMD EPYC).", "HSE06 Fermi sheets at 295 K, with their orbits in a magnetic field, in our DFT code (6 atoms): 32 s on 16 vCPUs (AMD EPYC).", "HSE06 Fermi sheets at 0 K, with their orbits in a magnetic field, in our DFT code (6 atoms): 27 s on 16 vCPUs (Intel Xeon).", "r²SCAN with spin–orbit coupling Fermi sheets at 295 K, with their orbits in a magnetic field, in our DFT code (6 atoms): 53 s on 16 vCPUs (Intel Xeon).", "r²SCAN with spin–orbit coupling Fermi sheets at 0 K, with their orbits in a magnetic field, in our DFT code (6 atoms): 37 s on 16 vCPUs (Intel Xeon)."]}